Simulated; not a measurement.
{"formula": "V4N3", "space_group": "I4/mmm", "property": "optical response and colour of a metal", "method": {"name": "r²SCAN", "program": "dft", "known_error": "In our tests on 21 metals, its reflectance near 633 nm missed the measured one by 4 percentage points in the median, but by 19 to 28 in copper, TiN and AuAl₂, and in an earlier test by 38 in VN."}, "notes": ["The spectrum is that of independent particles, without local fields or spin–orbit coupling. The free electrons' damping isn't calculated, but taken as 0.1 eV. The transitions between bands are smeared by 0.1 eV, and their lifetimes, which would smooth peaks and dips, are left out.", "A reflectance is a flat surface's at normal incidence, and the colour is that of its mirror reflection in daylight. They and ε are means over polarisations. The film is free-standing and has that mean ε, and the sunlight is AM1.5G. The sphere is far smaller than the wavelength, and a value for a range is a mean over photon energy.", "These are the figures of the magnetic order that is given, and can change much with that order. The plasma energy and colour can be far off if the moments are false.", "The lowest plasmon is taken as the first energy at which ε₁ rises through zero with an ε₂ under 2, or under 5 if that zero is sharp. The strongest peak of energy loss can lie far higher. Over 8 eV ε₁ often grazes zero, so the plasmon can be many eV wide, and another zero could have counted. Its energy hasn't been tested against measurement.", "The remaining notes are on the crystal's structure and ground state.", "r²SCAN can give a metal moments that are too large, or that the real one lacks, and can choose the wrong order."], "caution": "The crystal's structure or ground state is in some doubt; see the notes after the results.", "values": {"unscreened_plasma_energy_of_free_electrons_eV": 3.3, "polarisation_of_plasmon_and_onset": "across c", "lowest_plasmon_eV": 12.41, "interband_onset_eV": null, "reflectance_percent": {"450 nm": 58, "550 nm": 62, "633 nm": 61, "650 nm": 61}, "permittivity_at_633_nm": {"ε1": -3.7, "ε2": 28}, "interband_ε2": {"0.5 eV": 50, "0.75 eV": 46, "1 eV": 45, "1.25 eV": 44, "1.5 eV": 41, "2 eV": 27, "3 eV": 13, "5 eV": 8.4}, "plasmonic_quality_−ε1/ε2_at_633_nm": 0.13, "colour_CIELAB": {"L*": 83, "a*": -1, "b*": 3, "C*": 4}, "sunlight_absorbed_by_an_opaque_piece_percent": 37, "daylight_through_a_10_nm_film_percent": 18, "width_of_hyperbolic_range_eV": null, "absorption_of_a_small_sphere_in_water_um2_per_um3": {"400 to 700 nm": 14, "700 to 1350 nm": 3.6}, "mean_interband_ε2_from_800_to_2500_nm": 45}, "structure": {"cell": {"a": 4.077, "c": 7.975}, "sites": [["V", "4c", 0, 0.5, 0], ["V", "4e", 0, 0, 0.2549], ["N", "2a", 0, 0, 0], ["N", "4d", 0, 0.5, 0.25]], "relaxed_in": "r²SCAN", "starting_structure": "a calculated one from the Materials Project"}, "ground_state": {"method": "r²SCAN", "program": "dft", "energy_above_hull_meV_per_atom": 93, "magnetic_order": "antiferromagnetic"}, "notes_on_the_results": {"notes": ["The free electrons' plasma energy is 3.30 eV (3.6 across c and 2.7 along c). The plasmon is given for light polarised across c, where the crystal conducts best. That polarisation's ε₁ first rises through zero at 0.77 eV, but with an ε₂ of 45 that is too damped to count as a plasmon. The lowest zero that is sharp, or has little loss, is the plasmon at 12.41 eV.", "For light polarised across c, the ε₂ of the transitions between bands is already over 1 at 0.3 eV, the lowest energy that is looked at, so no onset is given. A clear window, in which it stays under 1 just above the plasmon, is looked for only where the plasmon lies under 5 eV.", "At 633 nm, by axis, ε is −1.2 + 28i across c and −8.5 + 27i along c. Depending on the polarisation, the reflectance runs from 57 to 65%, a contrast of 8 points.", "The absorption of a small sphere of it in water has no strong, clear peak between 0.5 and 5 eV, but rises to 53 μm² per μm³ by 5 eV. The sphere's plasmon needs ε₁ near −3.5 and a small ε₂.", "From 3.87 eV to 5.35 eV, ε₁ is negative for one polarisation and positive for another, and that is the widest of several such stretches. But to count as hyperbolic it has to be larger in size than ε₂ in both, and no such range is 0.05 eV wide. Within that stretch it comes nearest at 4.20 eV, where ε is 2.1 + 7.6i across c and −5.0 + 9.1i along c.", "The order of its spins splits polarisations that the structure makes alike, so its contrast between polarisations and any hyperbolic range may owe something to that order, and aren't given as values.", "The remaining notes are on the crystal's structure and ground state.", "Learned potentials relaxed some other structures of this formula and put them higher, and DFT didn't calculate them, so one may still be lower."]}, "run_times": {"this_property": ["r²SCAN single point with independent-particle optics (14 atoms, 864 k-points, 86 empty bands, spin-polarised): 32 min on 16 vCPUs (AMD EPYC)."]}}